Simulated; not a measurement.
{"material": "amorphous SiO₂/largely crystalline HfO₂ with an oxide layer of Tc", "family": "dipole layers between amorphous silica and largely crystalline hafnia", "design": {"dopant": "Tc", "codopant": null, "share": 50}, "added_cations_1e14_per_cm2": {"Tc": 7.26}, "method": "Learned potentials made this structure. NEP89 quenched the two films, and PET-MAD relaxed them, and then, with every mass set to 25 u, melted the middle of the stack at 5000 K, held it at 3200 K for 4.5 ps, cooled it to 1400 K in 9 ps and then to 100 K, and relaxed it. r²SCAN at 500 eV (PAW, Γ point, dipole correction) then relaxed it for up to 12 steps, towards 0.12 eV/Å. Atoms tagged 0 stayed where the potentials put them, and those tagged 2 moved as one body. The undoped stacks' and crystalline oxides' values were calculated beforehand in the DFT code, with the same PAW files. A threshold shift is the vacuum step of a blank, which is the same stack with a layer of HfO₂, less this stack's. In trials with Tc alone, no chain of bonds joined the silica to the hafnia in 8 of 11 cells. The shift of such a cell is that of two separate faces with the oxide between them, and not of a bonded gate stack.", "check_against_measurements": "This method missed its check: for six elements, differences between mean shifts were 0.32 V off, where 0.25 was allowed and predicting no change gives 0.44. That supports a large change's direction, and not its size. The other quantities are unchecked. No measured shift was compared for Tc.", "limits": "There is no silicon channel, gate metal or fixed charge, and the layer was put at the interface by hand. The potentials have no explicit long-range electrostatics. PET-MAD's energies favour large dipoles more than r²SCAN's do, so it probably exaggerates differences between layers. The slab's free faces can set its gap. The melt's height is fixed by an assumed volume for each oxide, which the added thickness mostly repeats.", "note": "This is one small glass. Its step scatters from glass to glass by 0.6 to 1.2 V, depending on the layer, so only the mean of many is a prediction. A state's shares are as the DFT code divides it among the atoms, and another division would give other shares.", "zero_of_the_shifts": "The blank only adds HfO₂ to HfO₂, which should shift nothing, yet its vacuum step lies 0.26 ± 0.05 V from that of the stack with no layer, for an unknown cause. So the zero of these shifts is unsure by about that much, and those from the blank were mostly more negative than the measured ones.", "r2SCAN": {"vacuum_step_hafnia_less_silica_eV": -1.755, "slab_gap_eV": 0.67, "highest_filled_state_shares": {"Si": 0.03, "O": 0.97, "Hf": 0.0, "Tc": 0.0}, "lowest_empty_state_shares": {"Si": 0.0, "O": 0.45, "Hf": 0.03, "Tc": 0.51}, "threshold_shift_V": 1.359, "largest_force_left_eV_per_angstrom": 0.411, "dopants": {"Tc": {"effective_coordination_number": 3.95, "oxygen_bond_angstrom": 1.73, "share_of_its_oxygens_on_Si": 0.0, "share_of_its_oxygens_on_Hf": 0.5}}, "Si_O_Si_bridges": 48, "oxygens_on_one_Si": 0, "O_O_bonds": 0}, "structure_from_the_learned_potentials": {"cell_angstrom": [10.5, 10.5, 33.0], "elements": "Si O O Si Si Si Si O O Si Si O Si O O O O O O Si O O Si O O O O Si O Si O Si O O O O O O Si O O O Si O Si O Si Si O Si O Si Si O O Si O O O O O O O Si O Si O O O O O O O O O O Hf O O O O O O Hf Hf O Hf Hf Hf Hf O Hf O O Hf Hf Hf O O O O O O Hf Hf O O O O O O O Hf O O Hf O O O O O Hf O Hf O O O O O O O Hf O Hf O Hf Hf O O O Hf O Hf Hf O O O O O O Tc Tc O O Tc O O O Tc O O Tc O O O Tc O O O O O O O O O Tc Tc O O O", "tags": "111001111100101010001101100110101000101010111000011100101001101101110101111211211211111112111211211121221121112122111221211122121221121121112211111111111111111111111111111111111111", "positions_angstrom": [[0.564, 0.776, 12.687], [4.405, 4.442, 10.533], [3.13, 8.667, 11.766], [3.596, 3.694, 6.448], [5.059, 10.08, 8.268], [7.505, 4.689, 12.001], [1.938, 5.725, 12.567], [9.71, 0.225, 11.97], [1.2, 9.892, 13.375], [1.62, 8.638, 12.377], [6.963, 6.134, 8.035], [6.933, 4.547, 8.326], [9.722, 9.551, 10.847], [4.485, 0.013, 5.057], [6.032, 4.369, 12.614], [4.47, 0.942, 7.572], [9.9, 10.374, 9.48], [0.477, 1.61, 7.715], [4.698, 9.013, 7.12], [1.615, 8.083, 6.907], [3.507, 5.376, 12.838], [10.232, 5.765, 9.192], [4.222, 6.594, 6.401], [0.053, 2.193, 13.318], [7.747, 3.814, 10.641], [10.227, 4.294, 7.057], [6.672, 10.283, 8.434], [4.479, 9.347, 11.2], [3.876, 2.789, 12.508], [5.058, 1.201, 6.054], [8.741, 4.244, 12.969], [3.952, 9.093, 5.656], [1.698, 5.627, 10.945], [4.401, 7.62, 5.12], [2.312, 8.982, 5.697], [0.42, 6.954, 6.834], [1.55, 7.2, 13.102], [8.428, 6.353, 7.333], [4.352, 3.215, 9.459], [5.656, 6.439, 7.143], [0.542, 8.645, 11.146], [4.059, 3.789, 7.995], [3.392, 1.562, 11.566], [3.384, 2.054, 10.017], [7.196, 3.251, 9.237], [4.502, 2.638, 5.604], [7.608, 0.792, 7.535], [0.862, 3.185, 7.532], [8.03, 2.126, 8.407], [7.13, 7.622, 10.852], [3.415, 9.858, 16.044], [0.679, 4.741, 10.058], [9.959, 5.845, 7.573], [2.048, 3.235, 6.432], [8.376, 8.662, 10.863], [10.395, 0.1, 7.968], [6.848, 7.092, 9.342], [1.39, 3.783, 8.958], [3.802, 5.15, 5.799], [4.348, 9.585, 9.6], [4.448, 0.345, 11.84], [8.996, 0.065, 7.106], [0.927, 4.677, 13.263], [4.478, 4.265, 12.164], [0.916, 9.347, 7.708], [10.263, 3.692, 12.712], [5.801, 2.499, 9.506], [5.808, 8.426, 11.435], [6.688, 1.162, 6.219], [10.426, 3.731, 11.079], [2.917, 7.122, 7.315], [7.52, 6.305, 11.728], [3.628, 7.41, 24.362], [2.243, 7.675, 20.747], [3.501, 2.281, 20.927], [6.785, 0.163, 27.943], [4.725, 3.598, 21.746], [8.882, 6.462, 17.575], [8.715, 5.94, 26.302], [6.079, 3.988, 23.454], [8.7, 1.182, 20.588], [9.979, 3.899, 25.561], [1.262, 3.707, 23.393], [10.061, 0.661, 21.873], [2.871, 0.984, 22.277], [2.948, 3.53, 15.59], [2.9, 8.335, 22.712], [5.417, 6.337, 23.358], [0.215, 2.329, 24.648], [5.312, 5.74, 26.812], [9.266, 7.51, 24.164], [5.672, 2.277, 24.877], [6.526, 8.233, 23.986], [3.625, 9.331, 26.77], [2.901, 6.065, 19.468], [10.342, 5.801, 24.862], [7.651, 7.518, 25.596], [3.462, 10.101, 23.754], [6.211, 0.136, 15.871], [4.723, 7.662, 21.966], [6.697, 4.741, 27.786], [5.327, 9.971, 18.597], [0.417, 7.441, 26.066], [5.545, 9.782, 26.752], [0.274, 4.532, 21.752], [9.442, 2.233, 23.045], [7.459, 2.606, 25.853], [6.296, 5.989, 25.104], [3.93, 2.312, 23.573], [1.215, 0.923, 23.462], [2.037, 2.403, 25.687], [1.954, 3.16, 18.417], [2.789, 0.475, 25.515], [6.11, 7.81, 26.922], [3.056, 7.227, 15.541], [7.996, 2.706, 19.565], [3.844, 5.05, 23.044], [6.43, 0.195, 25.135], [4.671, 4.027, 25.789], [9.069, 4.879, 23.284], [3.558, 6.471, 27.314], [2.918, 4.051, 24.643], [1.07, 6.035, 18.237], [7.079, 10.077, 23.234], [8.593, 9.197, 26.214], [9.937, 0.731, 25.658], [6.489, 3.033, 20.899], [8.949, 2.327, 27.892], [10.263, 9.031, 20.922], [1.885, 5.566, 25.28], [4.505, 1.217, 26.339], [5.161, 8.971, 20.392], [2.473, 0.462, 18.802], [8.227, 0.856, 26.773], [7.211, 7.407, 19.787], [10.25, 9.2, 24.976], [8.351, 3.982, 26.987], [6.785, 1.622, 23.219], [0.617, 6.296, 22.91], [4.845, 2.806, 17.477], [2.508, 7.599, 26.07], [1.503, 9.53, 25.818], [1.553, 9.208, 19.637], [7.847, 3.458, 22.584], [7.897, 9.288, 17.545], [7.633, 3.066, 15.578], [9.063, 10.042, 23.274], [0.715, 2.551, 20.853], [2.872, 8.176, 18.299], [4.507, 4.998, 20.301], [3.704, 8.317, 16.63], [6.255, 5.989, 19.92], [0.292, 7.258, 15.826], [6.883, 4.833, 18.862], [9.914, 7.615, 22.048], [3.556, 9.832, 21.212], [1.349, 0.301, 20.93], [0.009, 1.272, 18.613], [6.65, 10.4, 17.462], [8.959, 3.924, 20.859], [9.805, 1.482, 16.05], [10.43, 7.085, 17.447], [0.128, 8.669, 18.271], [10.066, 6.439, 20.768], [10.153, 4.182, 15.528], [1.432, 1.842, 19.307], [6.492, 9.887, 21.382], [5.4, 4.746, 15.592], [1.842, 4.941, 20.637], [1.839, 1.175, 11.762], [7.26, 1.419, 18.08], [3.621, 5.394, 17.682], [4.882, 7.124, 19.359], [8.246, 7.763, 22.002], [5.382, 8.065, 16.671], [4.198, 4.092, 16.568], [9.165, 3.033, 16.271], [6.564, 5.657, 21.664], [0.892, 8.69, 23.158], [9.096, 3.456, 18.028]]}, "structure_after_r2SCAN": {"cell_angstrom": [10.5, 10.5, 33.0], "elements": "Si O O Si Si Si Si O O Si Si O Si O O O O O O Si O O Si O O O O Si O Si O Si O O O O O O Si O O O Si O Si O Si Si O Si O Si Si O O Si O O O O O O O Si O Si O O O O O O O O O O Hf O O O O O O Hf Hf O Hf Hf Hf Hf O Hf O O Hf Hf Hf O O O O O O Hf Hf O O O O O O O Hf O O Hf O O O O O Hf O Hf O O O O O O O Hf O Hf O Hf Hf O O O Hf O Hf Hf O O O O O O Tc Tc O O Tc O O O Tc O O Tc O O O Tc O O O O O O O O O Tc Tc O O O", "tags": "111001111100101010001101100110101000101010111000011100101001101101110101111211211211111112111211211121221121112122111221211122121221121121112211111111111111111111111111111111111111", "positions_angstrom": [[0.563, 0.757, 12.69], [4.382, 4.434, 10.536], [3.123, 8.63, 11.76], [3.596, 3.694, 6.448], [5.059, 10.08, 8.268], [7.495, 4.68, 11.997], [1.91, 5.695, 12.6], [9.716, 0.201, 11.973], [1.212, 9.878, 13.369], [1.62, 8.611, 12.386], [6.963, 6.134, 8.035], [6.933, 4.547, 8.326], [9.724, 9.529, 10.848], [4.485, 0.013, 5.057], [6.018, 4.371, 12.62], [4.47, 0.942, 7.572], [9.916, 10.357, 9.486], [0.477, 1.61, 7.715], [4.698, 9.013, 7.12], [1.615, 8.083, 6.907], [3.48, 5.339, 12.856], [10.221, 5.752, 9.199], [4.222, 6.594, 6.401], [0.018, 2.164, 13.342], [7.744, 3.807, 10.644], [10.227, 4.294, 7.057], [6.672, 10.283, 8.434], [4.467, 9.325, 11.192], [3.876, 2.769, 12.505], [5.058, 1.201, 6.054], [8.72, 4.218, 12.985], [3.952, 9.093, 5.656], [1.66, 5.611, 10.983], [4.401, 7.62, 5.12], [2.312, 8.982, 5.697], [0.42, 6.954, 6.834], [1.564, 7.182, 13.154], [8.428, 6.353, 7.333], [4.344, 3.208, 9.456], [5.656, 6.439, 7.143], [0.529, 8.607, 11.171], [4.059, 3.789, 7.995], [3.384, 1.546, 11.561], [3.379, 2.041, 10.015], [7.191, 3.249, 9.234], [4.502, 2.638, 5.604], [7.608, 0.792, 7.535], [0.862, 3.185, 7.532], [8.03, 2.126, 8.407], [7.128, 7.612, 10.852], [2.612, 8.43, 16.078], [0.665, 4.727, 10.061], [9.959, 5.845, 7.573], [2.048, 3.235, 6.432], [8.374, 8.649, 10.868], [10.395, 0.1, 7.968], [6.846, 7.081, 9.348], [1.39, 3.783, 8.958], [3.802, 5.15, 5.799], [4.343, 9.581, 9.599], [4.423, 0.319, 11.846], [8.996, 0.065, 7.106], [0.885, 4.651, 13.311], [4.465, 4.246, 12.162], [0.916, 9.347, 7.708], [10.24, 3.66, 12.715], [5.797, 2.502, 9.515], [5.801, 8.409, 11.428], [6.688, 1.162, 6.219], [10.424, 3.707, 11.09], [2.917, 7.122, 7.315], [7.518, 6.295, 11.734], [3.379, 5.885, 24.572], [1.881, 6.166, 20.94], [3.35, 0.735, 21.168], [6.567, -1.373, 28.182], [4.526, 2.09, 21.954], [8.355, 5.25, 17.79], [8.497, 4.404, 26.541], [5.857, 2.433, 23.667], [8.444, -0.363, 20.886], [9.761, 2.363, 25.8], [1.017, 2.22, 23.676], [9.813, -0.828, 22.164], [2.623, -0.536, 22.482], [2.473, 1.815, 15.946], [2.596, 6.781, 22.888], [5.118, 4.882, 23.637], [-0.004, 0.798, 24.91], [5.094, 4.204, 27.051], [9.043, 5.988, 24.372], [5.455, 0.756, 25.104], [6.266, 6.714, 24.259], [3.407, 7.795, 27.009], [2.462, 4.58, 19.584], [10.136, 4.256, 25.103], [7.433, 5.982, 25.835], [3.191, 8.559, 23.953], [5.443, -0.954, 16.136], [4.439, 6.145, 22.163], [6.479, 3.205, 28.025], [4.976, 8.578, 18.842], [0.199, 5.904, 26.305], [5.327, 8.246, 26.991], [0.018, 3.031, 22.031], [9.216, 0.743, 23.323], [7.241, 1.07, 26.092], [6.066, 4.457, 25.334], [3.71, 0.765, 23.809], [0.978, -0.574, 23.672], [1.819, 0.867, 25.926], [1.868, 1.732, 18.868], [2.571, -1.062, 25.754], [5.892, 6.274, 27.161], [2.555, 5.74, 15.623], [7.826, 1.166, 19.765], [3.622, 3.507, 23.273], [6.212, -1.341, 25.374], [4.453, 2.49, 26.028], [8.821, 3.372, 23.513], [3.34, 4.935, 27.553], [2.701, 2.512, 24.876], [0.545, 4.665, 18.493], [6.833, 8.55, 23.479], [8.375, 7.661, 26.452], [9.719, -0.805, 25.896], [6.291, 1.552, 21.068], [8.732, 0.791, 28.131], [9.976, 7.541, 21.259], [1.668, 4.03, 25.519], [4.287, -0.319, 26.578], [4.862, 7.537, 20.589], [1.919, -1.008, 18.87], [8.009, -0.681, 27.012], [6.568, 6.184, 20.142], [10.034, 7.688, 25.232], [8.133, 2.446, 27.226], [6.599, 0.104, 23.476], [0.399, 4.82, 23.175], [4.7, 1.547, 17.571], [2.29, 6.062, 26.309], [1.286, 7.994, 26.057], [1.215, 7.722, 19.854], [7.62, 1.911, 22.789], [7.316, 7.919, 17.26], [7.423, 2.201, 15.498], [8.819, 8.552, 23.566], [0.553, 1.09, 21.217], [2.333, 6.728, 18.373], [4.167, 3.522, 20.488], [3.08, 6.936, 16.665], [5.75, 4.643, 20.233], [-0.162, 6.168, 16.139], [6.518, 3.678, 19.119], [9.591, 6.131, 22.34], [3.158, 8.276, 21.392], [1.044, -1.122, 21.068], [-0.438, 0.308, 18.9], [6.144, 9.064, 17.563], [8.771, 2.367, 21.073], [9.648, 0.708, 16.067], [9.935, 5.774, 17.705], [-0.382, 7.285, 18.667], [9.647, 4.92, 21.116], [9.845, 3.468, 16.018], [1.105, 0.431, 19.58], [6.021, 8.527, 21.714], [4.686, 3.37, 15.492], [1.507, 3.501, 20.87], [1.826, 1.19, 11.772], [6.98, -0.082, 18.284], [3.15, 3.933, 17.791], [4.327, 5.699, 19.557], [7.916, 6.387, 22.274], [4.776, 6.889, 16.75], [3.75, 2.637, 16.671], [8.848, 2.153, 16.39], [6.226, 4.16, 21.907], [0.634, 7.203, 23.415], [8.468, 2.235, 18.152]]}, "run_times": ["melt and quench of 2 cells with the learned potential PET-MAD, 64 runs (180 atoms): 2,883 to 8,793 s each on 4 vCPUs (AMD EPYC, Intel Xeon).", "r²SCAN relaxation, 114 runs (180 atoms): 167 to 1,161 s each on 16 vCPUs (AMD EPYC, Intel Xeon).", "HSE06 single point, 4 runs (180 atoms): 916 to 1,909 s each on 16 vCPUs (AMD EPYC, Intel Xeon).", "r²SCAN relaxation (180 atoms): 895 s on 16 vCPUs (AMD EPYC)."]}